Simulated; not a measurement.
{"formula": "LaIn2Sb2", "space_group": "Cmcm", "property": "Mössbauer parameters", "of": {"nucleus": "121Sb"}, "method": {"name": "r²SCAN+rVV10", "program": "dft", "known_error": "In our tests its isomer shifts missed 16 measured ones by 0.5 mm/s on average, and its quadrupole couplings missed 83 measured ones of various elements, three of them Sb's, by 10% in the median."}, "notes": ["The parameters are for atoms at rest. Velocities are for the γ ray of 37.13 keV. The coupling is eQVzz, for the ground level's tabulated quadrupole moment Q of −543 mb (Stone, IAEA, INDC(NDS)-0833, 2021). A site's number counts its element's sites in the structure's order.", "The isomer shift is against InSb, from the density at the nucleus by a straight line that is fitted to the measured shifts of 16 sites. In our tests that line put InSb itself at +0.47 mm/s, and not at zero. How well it ranks similar crystals hasn't been tested.", "Spin–orbit coupling is left out, which can move the gradients at and beside In and Sb. In our tests it moved some heavy elements' by next to nothing, and Bi's in Bi₂Se₃ by over half."], "structure": {"cell": {"a": 4.341, "b": 30.254, "c": 4.425}, "sites": [["La", "4c", 0, 0.1651, 0.25], ["In", "4c", 0, 0.5411, 0.25], ["In", "4c", 0, 0.9438, 0.25], ["Sb", "4c", 0, 0.3705, 0.25], ["Sb", "4c", 0, 0.7503, 0.25]], "relaxed_in": "r²SCAN+rVV10", "starting_structure": "a calculated one from the Alexandria database"}, "values": {"sites": {"Sb1": {"isomer_shift_mm_per_s": 0.12, "quadrupole_coupling_mm_per_s": -7.19, "Vzz_1e21_V_per_m2": 16.4, "asymmetry": 0.47, "Vzz_axis": "along b"}, "Sb2": {"isomer_shift_mm_per_s": -1.04, "quadrupole_coupling_mm_per_s": 17.47, "Vzz_1e21_V_per_m2": -39.8, "asymmetry": 0.05, "Vzz_axis": "along b"}}, "mean_isomer_shift_mm_per_s": -0.46}, "ground_state": {"method": "r²SCAN+rVV10", "program": "dft", "energy_above_hull_meV_per_atom": 72, "magnetic_order": "none"}, "notes_on_the_results": {"notes": ["By Löwdin's projections, Sb1's valence shell holds 1.55 s and 3.59 p electrons, of which the p orbital along the axis of Vzz holds 1.11 electrons, and the two across it 1.24 each on average; Sb2's valence shell holds 1.65 s and 3.37 p electrons, of which the p orbital along the axis of Vzz holds 1.38 electrons, and the two across it 1.00 each on average. These counts move charge from anions to cations, so they compare only between sites with like neighbours, and to about 0.03 electron. In our tests such counts followed large changes of a gradient, but not always those of about 10%. In a few test crystals an s electron was worth about −19 mm/s of shift, and a p electron +1."]}, "run_times": {"this_property": ["r²SCAN+rVV10 single point with electric field gradients, 2 runs (10 atoms): 25 s (720 k-points) and 36 s (1,600 k-points) on 16 vCPUs (AMD EPYC).", "r²SCAN+rVV10 single point (10 atoms, 495 k-points): 26 s on 16 vCPUs (AMD EPYC).", "Together these used 23 vCPU-minutes."]}}